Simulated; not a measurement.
{"formula": "C13H10CuN2O6", "space_group": "P-1", "property": "Bader charges", "method": {"name": "r²SCAN+rVV10, with Bader's analysis of the density", "program": "our DFT code", "known_error": "In our tests on over 100 crystals, our DFT code's and VASP's mean charges of an element differed by 0.01 e in the median, and by about 0.3 e at most, in perchlorates, where our DFT code's match a calculation with all the electrons."}, "notes": ["Sites are numbered by element in the order of the structure's list, and are given only where an element's atoms differ by 0.05 e or more.", "A Bader charge is not an oxidation state: in a salt it's usually smaller, and in an alloy it also counts how the atoms share the space.", "Our own script averages the atoms' charges, and gives any maximum of the density on a bond between two like atoms of a non-metal or metalloid to those atoms.", "The remaining notes are on the crystal's structure and ground state.", "r²SCAN binds monovalent Cu in oxides too weakly against divalent Cu and the metal, by about 0.1 eV for each Cu atom in our test against measurement. So it makes Cu₂O unstable against CuO and Cu, though the real one is stable.", "Without a U, the gap in r²SCAN+rVV10 of a compound with moments on an open d shell can be several times too narrow.", "r²SCAN+rVV10 can choose the wrong magnetic order, or give one to a crystal that really has none."], "caution": "The crystal's structure or ground state is in some doubt; see the notes after the results.", "structure": {"cell": {"a": 8.257, "b": 9.179, "c": 9.437, "alpha": 117.89, "beta": 107.68, "gamma": 94.57}, "sites": [["N", "2i", 0.1577, 0.3916, 0.2873], ["N", "2i", 0.2558, 0.1233, 0.1186], ["H", "2i", 0.0047, 0.1189, 0.7607], ["H", "2i", 0.0776, 0.3231, 0.5976], ["H", "2i", 0.1396, 0.7188, 0.1055], ["H", "2i", 0.1437, 0.8856, 0.627], ["H", "2i", 0.1811, 0.5836, 0.5259], ["H", "2i", 0.2345, 0.4766, 0.9204], ["H", "2i", 0.2742, 0.0554, 0.4969], ["H", "2i", 0.3369, 0.7942, 0.8147], ["H", "2i", 0.4069, 0.9594, 0.1338], ["H", "2i", 0.4809, 0.3206, 0.905], ["Cu", "2i", 0.3477, 0.2984, 0.3692], ["C", "2i", 0.0356, 0.427, 0.6817], ["C", "2i", 0.0687, 0.6473, 0.9656], ["C", "2i", 0.0732, 0.3078, 0.1126], ["C", "2i", 0.094, 0.0799, 0.8387], ["C", "2i", 0.1055, 0.5213, 0.3877], ["C", "2i", 0.1234, 0.5126, 0.8608], ["C", "2i", 0.1402, 0.1654, 0.0173], ["C", "2i", 0.1686, 0.9477, 0.7642], ["C", "2i", 0.2785, 0.8987, 0.8681], ["C", "2i", 0.3198, 0.9904, 0.0461], ["C", "2i", 0.4207, 0.8045, 0.4323], ["C", "2i", 0.4612, 0.2632, 0.6733], ["C", "2i", 0.4805, 0.4548, 0.7332], ["O", "2i", 0.2821, 0.179, 0.5572], ["O", "2i", 0.2961, 0.8569, 0.3786], ["O", "2i", 0.4267, 0.4874, 0.6115], ["O", "2i", 0.4626, 0.8007, 0.5715], ["O", "2i", 0.453, 0.436, 0.1106], ["O", "2i", 0.49, 0.7625, 0.1893]], "relaxed_in": "r²SCAN+rVV10", "starting_structure": "a measured one from the Crystallography Open Database"}, "values": {"mean_charges_e": {"N": -1.32, "H": 0.22, "Cu": 1.19, "C": 0.51, "O": -1.22}, "charges_of_unlike_sites_e": {"H1": 0.1, "H2": 0.12, "H3": 0.15, "H4": 0.09, "H5": 0.12, "H6": 0.12, "H7": 0.63, "H8": 0.1, "H9": 0.17, "H10": 0.63, "C1": -0.02, "C2": -0.01, "C3": 0.5, "C4": 0.0, "C5": 0.53, "C6": -0.03, "C7": 0.52, "C8": -0.01, "C9": -0.01, "C10": 0.53, "C11": 1.74, "C12": 1.09, "C13": 1.74, "O1": -1.17, "O2": -1.26, "O3": -1.23, "O4": -1.21, "O5": -1.26, "O6": -1.2}, "mean_basin_volumes_Å3": {"N": 12.7, "H": 4.7, "Cu": 10.7, "C": 8.8, "O": 15.3}}, "ground_state": {"method": "r²SCAN+rVV10", "program": "our DFT code", "energy_above_hull_meV_per_atom": 223, "magnetic_order": "ferromagnetic", "kind_of_order_is_decided_in_this_method": false}, "notes_on_the_results": {"notes": ["The remaining notes are on the crystal's structure and ground state.", "Its volume ends 7% smaller than in the measured structure from which it began. The calculation leaves out thermal and zero-point expansion.", "The magnetic order is undecided, since the lowest states are too close to rank with confidence."]}, "run_times": {"this_property": ["Our DFT code, r²SCAN+rVV10 single point with Bader charges (64 atoms, 64 k-points, spin-polarised): 74 s on 16 vCPUs (AMD EPYC)."]}}